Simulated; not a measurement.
{"formula": "Pb2Mn2O5", "space_group": "Pnma", "property": "altermagnetism and spin splitting", "method": {"name": "r²SCAN+U (U = 1.7 eV on Mn)", "program": "dft", "known_error": "Its classing of a given order agreed with a second analysis for all 137 antiferromagnets in our tests, so it is as sure as the calculated order and structure."}, "notes": ["The values leave out spin–orbit coupling.", "The remaining notes are on the crystal's structure and ground state.", "In our tests on oxides, the gap in r²SCAN with a U missed measured ones by 0.5 eV on average, and was about as often too wide as too narrow.", "r²SCAN+U can choose the wrong magnetic order, or give one to a crystal that really has none."], "caution": "The crystal's structure or ground state is in some doubt; see the notes after the results.", "values": {"is_altermagnet": false, "largest_spin_moment_within_a_sphere_μB": 3.39, "best_other_order_less_best_altermagnet_meV_per_magnetic_atom": -33}, "structure": {"cell": {"a": 5.835, "b": 3.79, "c": 21.796}, "sites": [["Pb", "4c", 0.0755, 0.25, 0.0707], ["Pb", "4c", 0.1447, 0.25, 0.3111], ["Mn", "4c", 0.4305, 0.25, 0.9501], ["Mn", "4c", 0.3966, 0.25, 0.6856], ["O", "4c", 0.0603, 0.25, 0.1762], ["O", "4c", 0.1024, 0.25, 0.4715], ["O", "4c", 0.1941, 0.25, 0.8934], ["O", "4c", 0.2011, 0.25, 0.6124], ["O", "4c", 0.1555, 0.25, 0.7574]], "relaxed_in": "r²SCAN+U (U = 1.7 eV on Mn)", "starting_structure": "a calculated one from the Materials Project"}, "ground_state": {"method": "r²SCAN+U", "program": "dft", "energy_above_hull_meV_per_atom": 50, "magnetic_order": "antiferromagnetic"}, "notes_on_the_results": {"notes": ["In the calculated order, spins are opposed in all of the Mn1–Mn1 pairs at 3.00 Å and in none at 3.79 Å. An element's sites are numbered as they come in the structure. The real crystal's pattern can be another.", "It isn't an altermagnet, since an inversion takes one spin's atoms to the other's, which makes the two spins' bands the same at every k-point. Of the orders that were searched, the best altermagnet lies 33 meV per Mn higher. That compares the best order of each sort on the structure and k-points of the search's rougher runs, and so leaves out what each gains by relaxing.", "The remaining notes are on the crystal's structure and ground state.", "The crystal's relaxation moved far from the starting structure.", "The ground state's band edges weren't searched for again with spin–orbit coupling, so its gap with that may be too wide."]}}